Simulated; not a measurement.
{"formula": "La3(TeO6)(BO3)", "space_group": "P6_3", "property": "piezoelectric response", "method": {"name": "r²SCAN, from the Berry phases and stresses of strained cells, the Born charges and the vibrations at Γ, at 0 K", "program": "dft", "known_error": "In our tests of r²SCAN on three crystals like wurtzite, d₃₃ was 2 to 20% from the measured one, and a soft crystal's coefficients, or those whose electrons' and atoms' parts largely cancel, can be much further off."}, "notes": ["The coefficients are the independent ones of one domain, in Voigt's notation, with x along a and y in the plane of a and b. e is for a held strain, and d for a free crystal. Both change sign in the inverted crystal.", "The values leave out spin–orbit coupling.", "The remaining notes are on the crystal's structure and ground state.", "The gap in r²SCAN is typically 20 to 30% too narrow, by our tests."], "caution": "Some of these results are doubtful; see the notes after them.", "structure": {"cell": {"a": 8.929, "c": 5.685}, "sites": [["La", "6c", 0.0729, 0.3523, 0], ["B", "2a", 0, 0, 0.334], ["Te", "2b", "1/3", "2/3", 0.4588], ["O", "6c", 0.0393, 0.1697, 0.3414], ["O", "6c", 0.1365, 0.605, 0.25], ["O", "6c", 0.2236, 0.7579, 0.6541]], "relaxed_in": "r²SCAN", "starting_structure": "a guess, made by putting other elements into another crystal's structure, and relaxing or resizing it with learned potentials"}, "values": {"largest_longitudinal_e_C_per_m2": 0.17, "largest_longitudinal_d_pC_per_N": 0.9, "largest_shear_d_pC_per_N": 2.9, "size_of_hydrostatic_d_pC_per_N": 1.1, "largest_longitudinal_g_mV_m_per_N": 7.5, "largest_thickness_coupling_k2_percent": 0.1, "largest_shear_thickness_coupling_k2_percent": 0.4, "largest_clamped_film_e31f_C_per_m2": 0.25, "largest_harvesting_figure_GPa": 0.52, "e_C_per_m2": {"e14": -0.11, "e15": 0.16, "e31": -0.11, "e33": -0.17}, "d_pC_per_N": {"d14": -1.9, "d15": 2.9, "d31": -0.1, "d33": -0.9}, "elastic_constants_GPa": {"C11": 172, "C12": 80.1, "C13": 85.4, "C33": 169, "C44": 54.8}}, "ground_state": {"method": "r²SCAN", "program": "dft", "energy_above_hull_meV_per_atom": 0, "magnetic_order": "none"}, "notes_on_the_results": {"notes": ["The longitudinal e is largest in size along c, at −0.17 C/m². Of that, +0.09 comes from the electrons with the atoms held, and −0.26 from the atoms' shifts, to which the vibration at 142 cm⁻¹ (51% O, 24% La and 23% Te, by kinetic energy) gives −0.59.", "A plate's most nearly longitudinal thickness vibration has a coupling k² of up to 0.1%, with the plate's normal along c. Along it, the static permittivity with the cell held is 13.7, and the stiffness against stretching is 169 GPa. A shear thickness vibration's k² is up to 0.4%, with the normal along any direction normal to c. Its motion is along (x, y, z) = (0.00, 0.00, 1.00) if the normal lies along x, with an e of 0.16 C/m² in size and a stiffness at zero field of 54.8 GPa. The static permittivity along that normal is 13.7.", "In a film that its substrate holds in the plane, the transverse coefficient e₃₁,f, which is the charge on its faces for a stretch in the plane, is up to 0.25 C/m² in size, with the film's normal along any direction 55° from c. With that normal, e₃₁,f is −0.25 C/m² for a stretch along (x, y, z) = (−0.54, 0.37, 0.76) if the normal lies between x and z, against −0.06 for one across that. Of the −0.25, +0.03 comes from the electrons with the atoms held, and −0.28 from the atoms' shifts, to which the vibration at 142 cm⁻¹ (51% O, 24% La and 23% Te, by kinetic energy) gives −0.19. The harvesting figure e₃₁,f²/ε is up to 0.52 GPa, with the normal along any direction 55° from c, where the film's relative permittivity is 13.7.", "In size, the largest longitudinal d is 0.9 pC/N, along any direction 60° from c. The largest voltage coefficient g of a plate with electrodes on its faces, which is d over the free crystal's permittivity, both along its normal, is 7.5 mV m/N, along any direction 60° from c. The largest shear coefficient of any cut is 2.9 pC/N in size, with the field along any direction normal to c, and the shear in a plane that contains the field. The hydrostatic coefficient, which is the polarisation that an equal pressure on all sides gives, is 1.1 pC/N in size. For a field along the polar axis, in whichever sense gives the larger result, the least of the three principal strain coefficients is 0.1 pC/N. That is no further from zero than its error of 0.8 pC/N, so its sign isn't settled."]}, "run_times": {"this_property": ["r²SCAN DFPT Γ-point phonons, permittivity and Born charges with their ground state (28 atoms, 36 k-points, further k-points of its own for the field's response): 86 s on 16 vCPUs (AMD EPYC).", "r²SCAN single point with Berry-phase polarisation, 3 runs (28 atoms, 45 k-points): 28 to 30 s each on 4 vCPUs (AMD EPYC), summing to 86 s.", "r²SCAN single point with Berry-phase polarisation, 2 runs (28 atoms, 45 k-points): 17 to 18 s each on 16 vCPUs (AMD EPYC).", "Together these used 38 vCPU-minutes."]}}